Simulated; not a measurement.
{"formula": "Sr2CdUO6", "space_group": "P2_1/c", "property": "Seebeck coefficient against doping and temperature", "of": {"carriers": "holes"}, "method": {"name": "Boltzmann equation at a constant relaxation time, on r²SCAN's bands with spin–orbit coupling", "program": "The DFT code and BoltzTraP2 26.3.1", "known_error": "In our only tests with gaps over 1 eV in r²SCAN, on three oxides and TiCoSb, whose gaps reach 2.2 eV, it fell short of all 14 measured coefficients, typically by a third. Our checks add no k-points between the lines that a note describes, so a value can occasionally be off by several times what they show, above all where many bands cross near an edge, as in a supercell."}, "notes": ["Each mass is that of one parabolic band with as many holes and the same conductivity or Seebeck coefficient.", "The values without an axis are for grains of all orientations side by side. In so low a symmetry the axes are the conductivity's principal ones, which are found anew at each doping and temperature.", "While one sign of carrier conducts, the coefficient depends on how the relaxation time changes with energy, and not on its length. The second set of values has scattering in proportion to the density of states, which in doped crystals missed measurements by more, nearly always falling short, and sometimes had the wrong sign.", "Doping only moves the Fermi level in the static crystal's bands, which is crude at 10²¹ per cm³. Phonon drag and polarons are left out, and whether the crystal can be so doped or so heated isn't calculated.", "The remaining notes are on the crystal's structure and ground state.", "Where empty 5f levels set the gap, that in r²SCAN can be far narrower than a hybrid functional's, and we haven't tested it against measurement.", "With spin–orbit coupling a gap in r²SCAN is usually too narrow, so it needn't be nearer the real one than the gap without."], "caution": "Some of these results are doubtful; see the notes after them.", "structure": {"cell": {"a": 5.902, "b": 6.06, "c": 10.219, "beta": 124.8}, "sites": [["Sr", "4e", 0.2344, 0.0493, 0.7476], ["Cd", "2a", 0, 0, 0], ["U", "2d", 0.5, 0, 0.5], ["O", "4e", 0.1677, 0.19, 0.4526], ["O", "4e", 0.2547, 0.7191, 0.4424], ["O", "4e", 0.3637, 0.0391, 0.2633]], "relaxed_in": "r²SCAN", "starting_structure": "a calculated one from the Materials Project"}, "values": {"net_doping_per_cm3": [1e+18, 1e+19, 1e+20, 1e+21], "seebeck_coefficient_microvolt_per_K": {"300 K": [664, 466, 275, 117], "600 K": [759, 561, 364, 175], "900 K": [796, 598, 399, 203]}, "seebeck_coefficient_with_scattering_by_density_of_states_microvolt_per_K": {"300 K": [583, 386, 197, 62], "600 K": [694, 496, 300, 128], "900 K": [751, 553, 356, 169]}, "seebeck_coefficient_by_axis_microvolt_per_K": {"best conducting": {"300 K": [659, 461, 270, 110], "600 K": [750, 552, 355, 166], "900 K": [788, 590, 391, 195]}, "second": {"300 K": [662, 464, 272, 113], "600 K": [756, 557, 360, 175], "900 K": [798, 599, 402, 211]}, "third": {"300 K": [677, 479, 288, 133], "600 K": [776, 578, 380, 186], "900 K": [805, 606, 407, 204]}}, "conductivity_over_relaxation_time_1e18_per_ohm_m_s": {"300 K": [0.016, 0.15, 1.5, 13], "600 K": [0.013, 0.13, 1.2, 11], "900 K": [0.01, 0.1, 1.0, 9.6]}, "conductivity_over_relaxation_time_by_axis_1e18_per_ohm_m_s": {"best conducting": {"300 K": [0.02, 0.2, 2.0, 17], "600 K": [0.016, 0.16, 1.5, 14], "900 K": [0.012, 0.12, 1.2, 11]}, "second": {"300 K": [0.015, 0.15, 1.5, 13], "600 K": [0.012, 0.12, 1.2, 11], "900 K": [0.0097, 0.097, 0.96, 9.1]}, "third": {"300 K": [0.011, 0.11, 1.1, 11], "600 K": [0.01, 0.1, 1.0, 10], "900 K": [0.0092, 0.092, 0.92, 8.6]}}, "undoped_seebeck_coefficient_microvolt_per_K": {"900 K": 1131}, "undoped_seebeck_coefficient_with_scattering_by_density_of_states_microvolt_per_K": {"900 K": 1092}, "undoped_seebeck_coefficient_by_axis_microvolt_per_K": {"best conducting": {"900 K": 1125}, "second": {"900 K": 1133}, "third": {"900 K": 1135}}, "undoped_conductivity_over_relaxation_time_1e18_per_ohm_m_s": {"900 K": 0.0002}, "undoped_conductivity_over_relaxation_time_by_axis_1e18_per_ohm_m_s": {"best conducting": {"900 K": 0.00023}, "second": {"900 K": 0.00018}, "third": {"900 K": 0.00018}}, "undoped_carriers_of_each_sign_per_cm3": {"900 K": 1.9e+16}, "fermi_level_below_the_valence_band_top_eV": {"300 K": [-0.13, -0.07, 0.0, 0.09], "600 K": [-0.33, -0.21, -0.09, 0.05], "900 K": [-0.55, -0.37, -0.19, 0.01]}, "conductivity_mass_in_electron_masses": {"300 K": [1.8, 1.8, 1.8, 2.1], "600 K": [2.2, 2.2, 2.3, 2.5], "900 K": [2.7, 2.7, 2.7, 2.9]}, "seebeck_mass_in_electron_masses": {"300 K": [3.8, 3.8, 3.9, 4.4], "600 K": [3.9, 3.9, 3.9, 3.8], "900 K": [3.5, 3.5, 3.5, 3.3]}, "highest_power_factor_over_relaxation_time_1e10_W_per_m_K2_s": {"300 K": 19, "600 K": 35, "900 K": 40}, "doping_at_that_power_factor_per_cm3": {"300 K": 8e+20, "600 K": 1e+21, "900 K": 1e+21}, "seebeck_coefficient_at_that_power_factor_microvolt_per_K": {"300 K": 128, "600 K": 175, "900 K": 203}, "gap_of_these_bands_eV": 1.87}, "ground_state": {"method": "r²SCAN", "program": "dft", "energy_above_hull_meV_per_atom": 2, "magnetic_order": "none"}, "notes_on_the_results": {"notes": ["Those differ slightly, which adds to the error of any difference between the runs, and can by itself fail a check.", "The bands have a gap of 1.87 eV, against a gap of 2.15 eV without spin–orbit coupling. r²SCAN puts empty f bands too low and filled ones too high, so these results would be unreliable if the narrow f bands of U lay near a band edge, which this calculation doesn't tell.", "Within 0.3 eV of their top, the valence bands have maxima at the zone-boundary point k = (0, 0.5, 0.5) (one valley, shared by 2 bands), at the zone-boundary point k = (0.5, 0, 0) (one valley, 0.02 eV lower) and at the zone-boundary point k = (0.5, 0, 0) (one valley, 0.08 eV lower). Here k is in the reciprocal axes of the conventional cell. Valleys with a barrier of under 15 meV between them count as one. Where two bands cross, the interpolation can make the crossing look like a valley.", "The sums count the calculated bands' states within 1.2 eV of the band edges, with BoltzTraP2's limit on the Fermi function's argument (fd._FD_XMAX) set to 60. For the second set, our script finds the mean squared velocity at each energy in bins of 0.005 meV, on up to eight randomly shifted k-meshes.", "BoltzTraP2 interpolated the bands from 1,081 k-points that symmetry leaves distinct, and misses further points near the edges by about 1 meV. The crystal's lattice planes lie up to 8.4 Å apart, so each k-point near a band edge was put on a line of 16 across the zone, at right angles to those planes. As a check, the sums were repeated with lines of half as many, and with a Fourier series that is smoother from one line to the next, each time with other random shifts. That changes the given tables of Seebeck coefficients and conductivities by 1% or less, with a coefficient's size taken as at least 86 μV/K and at most 500.", "The undoped values hang on the gap, and the coefficient above all on the assumption that electrons and holes have the same relaxation time. At 900 K they hold only for a perfect crystal, since a real one's defects can outnumber so few carriers. At 300 and 600 K so few carriers cross the gap that they aren't given.", "The highest power factor is sought among the dopings of 10¹⁷ to 10²¹ per cm³ that give the coefficient the carriers' own sign, and leave the Fermi level within 0.5 eV of the gap. At 600 and 900 K it is still rising at one of those limits."]}, "run_times": {"this_property": ["r²SCAN+SOC single point with band energies, 3 runs (20 atoms, 36 k-points): from 22 s (bands at 5 k-points) to 56 s (bands at 153 k-points) on 16 vCPUs, summing to 2.1 min.", "r²SCAN+SOC single point with band energies, 5 runs (20 atoms, 36 k-points, bands at 184 k-points): 7.0 to 17 min each on 16 vCPUs (Intel Xeon), summing to 73 min.", "BoltzTraP2, band interpolation and Boltzmann transport, 3 runs (20 atoms, 16 bands): from 24 s to 30 s (both of those: 1,081 irreducible k-points) on 4 vCPUs, summing to 80 s.", "BoltzTraP2, band interpolation and search for valleys (20 atoms, 16 bands, 167 irreducible k-points): 3 s on 4 vCPUs (AMD EPYC).", "Together these used 20 vCPU-hours."]}}